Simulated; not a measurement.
{"material": "amorphous SiO₂/largely crystalline HfO₂ with an oxide layer of 50% B and 50% Lu", "family": "dipole layers between amorphous silica and largely crystalline hafnia", "design": {"dopant": "B", "codopant": "Lu", "share": 50}, "added_cations_1e14_per_cm2": {"B": 3.63, "Lu": 3.63}, "method": "Learned potentials made this structure. NEP89 quenched the two films, and PET-MAD relaxed them, and then, with every mass set to 25 u, melted the middle of the stack at 5000 K, held it at 3200 K for 4.5 ps, cooled it to 1400 K in 9 ps and then to 100 K, and relaxed it. r²SCAN at 500 eV (PAW, Γ point, dipole correction) then relaxed it for up to 12 steps, towards 0.12 eV/Å. Atoms tagged 0 stayed where the potentials put them, and those tagged 2 moved as one body. The undoped stacks' and crystalline oxides' values were calculated beforehand in the DFT code, with the same PAW files. A threshold shift is the vacuum step of a blank, which is the same stack with a layer of HfO₂, less this stack's.", "check_against_measurements": "This method missed its check: for six elements, differences between mean shifts were 0.32 V off, where 0.25 was allowed and predicting no change gives 0.44. That supports a large change's direction, and not its size. The other quantities are unchecked. No measured shift was compared for B. No measured shift was compared for Lu.", "limits": "There is no silicon channel, gate metal or fixed charge, and the layer was put at the interface by hand. The potentials have no explicit long-range electrostatics. PET-MAD's energies favour large dipoles more than r²SCAN's do, so it probably exaggerates differences between layers. The slab's free faces can set its gap. The melt's height is fixed by an assumed volume for each oxide, which the added thickness mostly repeats.", "note": "This is one small glass. Its step scatters from glass to glass by 0.6 to 1.2 V, depending on the layer, so only the mean of many is a prediction. A state's shares are as the DFT code divides it among the atoms, and another division would give other shares.", "zero_of_the_shifts": "The blank only adds HfO₂ to HfO₂, which should shift nothing, yet its vacuum step lies 0.26 ± 0.05 V from that of the stack with no layer, for an unknown cause. So the zero of these shifts is unsure by about that much, and those from the blank were mostly more negative than the measured ones. This layer's mean shift is negative from the blank and positive from the stack with no layer, so the calculation doesn't show which way it moves a threshold.", "threshold_shift_of_all_cells_V": {"mean": -0.141, "standard_error": 0.079, "cells": 125, "mean_from_the_stack_with_no_layer": 0.133}, "r2SCAN": {"vacuum_step_hafnia_less_silica_eV": -0.775, "slab_gap_eV": 3.584, "highest_filled_state_shares": {"Si": 0.0, "O": 0.96, "Hf": 0.04, "Lu": 0.0, "B": 0.0}, "lowest_empty_state_shares": {"Si": 0.0, "O": 0.46, "Hf": 0.54, "Lu": 0.0, "B": 0.0}, "threshold_shift_V": -1.627, "largest_force_left_eV_per_angstrom": 0.12, "dopants": {"B": {"effective_coordination_number": 2.94, "oxygen_bond_angstrom": 1.373, "share_of_its_oxygens_on_Si": 0.25, "share_of_its_oxygens_on_Hf": 0.75}, "Lu": {"effective_coordination_number": 4.94, "oxygen_bond_angstrom": 2.201, "share_of_its_oxygens_on_Si": 0.5, "share_of_its_oxygens_on_Hf": 0.78}}, "Si_O_Si_bridges": 40, "oxygens_on_one_Si": 16, "O_O_bonds": 0}, "structure_from_the_learned_potentials": {"cell_angstrom": [10.5, 10.5, 29.0], "elements": "Si O O O O O Si Si Si O O Si O O O O Si O Si O O Si Si O O O Si O O Si O O Si Si O Si O Si O O Si Si Si O O O O O Si O O O O O O O O O Si O O O Si O Si O Si O O O Si O Hf Hf Hf O O O O O O O O O O O O Hf Hf Hf O O Hf Hf Hf O Hf Hf O Hf Hf O O O O O Hf O O O Hf Hf O Hf O O O Hf O Hf O O O O O O O O Hf O O O O O O Hf Hf Hf O Hf O O O O O O Lu Lu O B O O Lu B O O B O B O O O Lu O", "tags": "11100010111010010101100000010100011110001100100101010010101101101001010122221122211221111112112221212121112211112111221221111222221221212221112211111111111111111111", "positions_angstrom": [[9.754, 6.047, 11.187], [9.088, 5.154, 10.011], [3.528, 1.888, 10.845], [1.648, 9.165, 5.792], [3.771, 7.743, 5.414], [7.476, 1.032, 6.055], [0.203, 4.703, 13.473], [8.667, 5.42, 8.468], [4.158, 8.009, 16.09], [9.366, 1.752, 12.648], [3.867, 0.876, 13.19], [5.131, 8.196, 6.201], [9.556, 9.72, 12.251], [7.151, 5.95, 8.348], [3.136, 3.356, 7.358], [5.444, 9.178, 10.177], [9.757, 3.975, 6.446], [9.427, 5.367, 12.648], [4.71, 3.02, 7.33], [0.805, 8.61, 17.165], [1.947, 4.184, 9.636], [0.182, 9.459, 6.408], [2.316, 7.725, 6.111], [6.136, 0.165, 8.078], [9.752, 8.157, 6.071], [8.655, 4.036, 7.635], [6.038, 0.501, 6.518], [1.375, 0.846, 12.386], [9.465, 2.635, 5.641], [1.794, 4.701, 11.157], [4.958, 1.707, 6.392], [1.26, 6.576, 5.691], [10.224, 6.617, 6.256], [2.915, 0.781, 11.866], [9.894, 0.997, 14.82], [5.094, 2.346, 10.435], [8.256, 9.395, 15.653], [5.891, 5.716, 7.36], [1.317, 1.88, 8.659], [0.708, 3.971, 7.163], [6.46, 10.307, 9.63], [4.175, 8.71, 10.99], [0.189, 0.71, 8.818], [9.818, 6.382, 7.827], [7.164, 8.512, 12.255], [0.458, 9.828, 7.984], [9.933, 0.17, 5.692], [6.136, 1.103, 10.526], [9.016, 1.282, 6.409], [0.95, 3.833, 12.263], [6.062, 6.858, 6.186], [10.355, 0.631, 10.353], [9.345, 1.273, 8.029], [4.539, 5.926, 8.251], [3.517, 7.519, 10.1], [2.402, 7.455, 7.721], [9.191, 7.528, 10.958], [9.585, 5.311, 5.518], [10.315, 0.634, 11.953], [3.171, 4.997, 11.974], [4.741, 8.423, 7.772], [3.041, 9.84, 11.15], [6.954, 2.368, 15.752], [5.104, 2.772, 8.874], [8.447, 8.899, 11.368], [5.697, 9.625, 5.695], [1.774, 3.389, 8.228], [0.901, 6.092, 11.055], [5.662, 4.224, 6.76], [10.153, 8.274, 15.015], [3.788, 7.325, 8.528], [7.931, 9.711, 10.032], [4.276, 4.62, 23.146], [7.776, 9.872, 23.164], [6.026, 1.955, 22.049], [7.776, 0.84, 21.772], [4.604, 6.662, 16.758], [6.659, 0.974, 16.578], [6.027, 8.578, 23.533], [4.277, 3.367, 21.561], [7.78, 8.621, 21.579], [2.808, 7.818, 15.201], [1.082, 6.026, 13.958], [6.024, 5.767, 23.578], [6.022, 0.521, 23.585], [2.517, 7.104, 19.908], [5.446, 8.564, 15.145], [0.991, 8.292, 19.196], [0.998, 6.808, 16.024], [6.222, 7.486, 13.633], [6.954, 9.847, 18.838], [4.276, 0.839, 21.764], [10.238, 10.145, 16.234], [9.318, 4.387, 17.381], [4.275, 9.874, 23.161], [0.775, 0.841, 21.765], [0.776, 4.621, 23.151], [6.862, 4.656, 19.948], [4.278, 8.619, 21.577], [3.232, 0.456, 17.519], [7.774, 4.619, 23.149], [3.158, 4.908, 18.938], [2.526, 0.524, 23.582], [6.191, 2.533, 20.001], [7.9, 3.066, 16.919], [2.335, 2.132, 19.857], [2.527, 7.21, 22.058], [9.522, 3.328, 23.524], [9.414, 1.926, 19.893], [7.319, 7.732, 17.47], [4.142, 2.932, 19.323], [0.593, 1.496, 18.933], [9.529, 8.58, 23.534], [7.66, 8.024, 19.348], [8.508, 4.963, 19.048], [0.054, 3.749, 14.779], [7.776, 6.095, 21.766], [9.525, 1.958, 22.053], [3.597, 0.543, 15.516], [9.527, 7.211, 22.059], [2.528, 5.768, 23.579], [9.484, 0.327, 17.912], [7.949, 7.278, 14.56], [9.614, 7.709, 19.738], [1.734, 10.183, 19.003], [2.527, 3.328, 23.517], [0.771, 3.368, 21.567], [9.527, 0.523, 23.586], [2.526, 1.957, 22.047], [7.775, 3.368, 21.564], [1.445, 6.43, 18.078], [9.526, 5.768, 23.579], [0.777, 6.092, 21.765], [7.811, 2.127, 14.386], [0.776, 8.618, 21.577], [6.533, 9.418, 16.841], [0.776, 9.874, 23.16], [6.026, 7.21, 22.057], [6.025, 3.326, 23.518], [1.644, 3.101, 16.013], [6.301, 6.689, 19.95], [4.316, 9.188, 17.231], [4.277, 6.093, 21.76], [2.526, 8.58, 23.531], [5.556, 3.396, 11.536], [0.395, 3.26, 17.741], [3.009, 6.712, 13.246], [4.385, 4.649, 16.763], [4.458, 8.097, 12.458], [3.474, 1.315, 14.448], [9.781, 5.94, 16.383], [3.274, 2.724, 17.31], [4.654, 3.802, 13.296], [9.036, 1.634, 13.985], [4.624, 1.092, 18.663], [3.001, 2.637, 14.466], [8.782, 8.226, 15.04], [2.296, 4.973, 16.029], [2.445, 6.026, 18.98], [4.955, 5.872, 13.837], [5.687, 3.307, 15.331], [1.28, 1.052, 16.835], [7.615, 1.352, 18.771], [5.598, 4.276, 18.461]]}, "structure_after_r2SCAN": {"cell_angstrom": [10.5, 10.5, 29.0], "elements": "Si O O O O O Si Si Si O O Si O O O O Si O Si O O Si Si O O O Si O O Si O O Si Si O Si O Si O O Si Si Si O O O O O Si O O O O O O O O O Si O O O Si O Si O Si O O O Si O Hf Hf Hf O O O O O O O O O O O O Hf Hf Hf O O Hf Hf Hf O Hf Hf O Hf Hf O O O O O Hf O O O Hf Hf O Hf O O O Hf O Hf O O O O O O O O Hf O O O O O O Hf Hf Hf O Hf O O O O O O Lu Lu O B O O Lu B O O B O B O O O Lu O", "tags": "11100010111010010101100000010100011110001100100101010010101101101001010122221122211221111112112221212121112211112111221221111222221221212221112211111111111111111111", "positions_angstrom": [[9.735, 6.147, 11.128], [9.071, 5.185, 10.009], [3.501, 2.026, 10.877], [1.648, 9.165, 5.792], [3.771, 7.743, 5.414], [7.476, 1.032, 6.055], [0.139, 4.854, 13.421], [8.667, 5.42, 8.468], [4.081, 8.216, 16.024], [9.393, 1.843, 12.552], [3.893, 0.986, 13.176], [5.131, 8.196, 6.201], [9.538, 9.779, 12.275], [7.151, 5.95, 8.348], [3.136, 3.356, 7.358], [5.495, 9.123, 10.145], [9.757, 3.975, 6.446], [9.369, 5.512, 12.596], [4.71, 3.02, 7.33], [0.823, 8.818, 17.067], [1.932, 4.217, 9.616], [0.182, 9.459, 6.408], [2.316, 7.725, 6.111], [6.136, 0.165, 8.078], [9.752, 8.157, 6.071], [8.655, 4.036, 7.635], [6.038, 0.501, 6.518], [1.398, 0.862, 12.381], [9.465, 2.635, 5.641], [1.759, 4.787, 11.116], [4.958, 1.707, 6.392], [1.26, 6.576, 5.691], [10.224, 6.617, 6.256], [2.939, 0.855, 11.858], [9.935, 1.171, 14.74], [5.08, 2.389, 10.433], [8.207, 9.615, 15.529], [5.891, 5.716, 7.36], [1.317, 1.88, 8.659], [0.708, 3.971, 7.163], [6.441, 10.325, 9.636], [4.195, 8.746, 10.961], [0.189, 0.71, 8.818], [9.818, 6.382, 7.827], [7.163, 8.546, 12.236], [0.458, 9.828, 7.984], [9.933, 0.17, 5.692], [6.023, 1.079, 10.558], [9.016, 1.282, 6.409], [0.888, 3.962, 12.226], [6.062, 6.858, 6.186], [10.399, 0.597, 10.351], [9.345, 1.273, 8.029], [4.539, 5.926, 8.251], [3.499, 7.564, 10.09], [2.402, 7.455, 7.721], [9.194, 7.628, 10.864], [9.585, 5.311, 5.518], [10.331, 0.668, 11.946], [3.139, 5.072, 11.934], [4.741, 8.423, 7.772], [3.133, 9.946, 11.097], [6.972, 2.564, 15.623], [5.104, 2.772, 8.874], [8.442, 8.968, 11.362], [5.697, 9.625, 5.695], [1.774, 3.389, 8.228], [0.878, 6.179, 10.974], [5.662, 4.224, 6.76], [10.097, 8.444, 14.971], [3.788, 7.325, 8.528], [7.934, 9.821, 10.05], [4.145, 4.918, 22.999], [7.645, 10.17, 23.018], [5.895, 2.253, 21.903], [7.645, 1.138, 21.625], [4.471, 6.877, 16.737], [6.636, 1.186, 16.444], [5.896, 8.876, 23.387], [4.146, 3.665, 21.414], [7.648, 8.92, 21.432], [2.748, 8.004, 15.11], [1.003, 6.191, 13.872], [5.893, 6.065, 23.432], [5.892, 0.819, 23.439], [2.416, 7.343, 19.764], [5.384, 8.696, 15.06], [0.876, 8.511, 19.099], [0.932, 6.988, 15.951], [6.191, 7.551, 13.618], [6.813, 10.085, 18.7], [4.145, 1.137, 21.617], [10.192, 10.333, 16.183], [9.275, 4.605, 17.319], [4.144, 10.172, 23.014], [0.644, 1.139, 21.618], [0.645, 4.919, 23.005], [6.736, 4.95, 19.806], [4.147, 8.917, 21.431], [3.149, 0.64, 17.499], [7.643, 4.918, 23.003], [3.05, 5.13, 18.848], [2.395, 0.822, 23.435], [6.075, 2.832, 19.858], [7.863, 3.294, 16.808], [2.248, 2.363, 19.704], [2.396, 7.508, 21.912], [9.391, 3.626, 23.378], [9.278, 2.206, 19.745], [7.291, 7.98, 17.347], [4.045, 3.207, 19.179], [0.489, 1.711, 18.868], [9.398, 8.878, 23.388], [7.546, 8.292, 19.235], [8.383, 5.24, 18.92], [-0.01, 3.898, 14.713], [7.645, 6.393, 21.619], [9.394, 2.256, 21.907], [3.476, 0.688, 15.478], [9.396, 7.509, 21.913], [2.397, 6.066, 23.432], [9.388, 0.486, 17.844], [7.89, 7.435, 14.577], [9.493, 7.964, 19.634], [1.632, 10.391, 18.95], [2.396, 3.626, 23.37], [0.64, 3.666, 21.421], [9.396, 0.821, 23.439], [2.395, 2.255, 21.901], [7.644, 3.666, 21.418], [1.259, 6.57, 18.006], [9.395, 6.066, 23.433], [0.646, 6.391, 21.618], [7.863, 2.321, 14.288], [0.645, 8.916, 21.431], [6.473, 9.637, 16.702], [0.645, 10.173, 23.014], [5.896, 7.508, 21.911], [5.894, 3.624, 23.372], [1.587, 3.278, 15.945], [6.169, 6.979, 19.808], [4.259, 9.41, 17.141], [4.146, 6.391, 21.614], [2.395, 8.878, 23.385], [5.594, 3.48, 11.468], [0.338, 3.468, 17.661], [2.984, 6.774, 13.261], [4.368, 4.851, 16.536], [4.447, 8.135, 12.434], [3.418, 1.452, 14.405], [9.722, 6.094, 16.239], [3.229, 2.965, 17.178], [4.604, 3.855, 13.197], [9.076, 1.796, 13.898], [4.578, 1.346, 18.544], [2.947, 2.766, 14.378], [8.727, 8.414, 14.988], [2.258, 5.163, 15.876], [2.315, 6.23, 18.873], [4.922, 5.917, 13.872], [5.686, 3.456, 15.178], [1.208, 1.262, 16.798], [7.471, 1.586, 18.648], [5.51, 4.552, 18.287]]}, "run_times": ["melt and quench of 2 cells with the learned potential PET-MAD, 64 runs (164 atoms): 3,859 to 5,714 s each on 4 vCPUs (AMD EPYC, Intel Xeon).", "r²SCAN relaxation, 127 runs (164 atoms): 118 to 786 s each on 16 vCPUs (AMD EPYC, Intel Xeon).", "HSE06 single point, 4 runs (164 atoms): 453 to 815 s each on 16 vCPUs (AMD EPYC, Intel Xeon)."]}